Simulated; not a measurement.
{"formula": "Sm3Cu2CmO8", "space_group": "P4mm", "property": "band gap", "method": {"name": "HSE06, without phonons or spin–orbit coupling", "program": "our DFT code", "known_error": "We have no test on such magnets, and in our tests on four magnetic dioxides of actinides HSE06 missed the measured gap by 0.3 eV on average."}, "notes": ["Whether the gap is direct is judged in the zone of the magnetic cell, which is twice as large as the crystal's primitive cell and folds its bands.", "Real 4f levels can lie within the gap, and absorb light below it.", "HSE06 with spin–orbit coupling isn't set up here for magnets.", "The remaining notes are on the crystal's structure and ground state.", "Nearly all the compounds of Cm from which the hull is built are copies of like elements' compounds, so a missing competing phase is likelier than usual.", "Sm is calculated as trivalent, with its 4f electrons held in the core, so their moment and levels are left out. Its PAW file is pslibrary's, regenerated with an added f projector that was set by agreement with VASP.", "Without a U, r²SCAN can turn an insulating oxide or halide with moments into a metal.", "r²SCAN can give a metal moments that are too large, or that the real one lacks, and can choose the wrong order."], "caution": "Some of these results are doubtful; see the notes after them.", "values": {"band_gap_eV": 1.78, "gap_type": "indirect", "least_direct_gap_eV": 2.21, "band_gap_with_spin_orbit_eV": null}, "structure": {"cell": {"a": 3.91, "c": 12.031}, "sites": [["Sm", "1a", 0, 0, 0], ["Sm", "1a", 0, 0, 0.2974], ["Sm", "1b", 0.5, 0.5, 0.4975], ["Cu", "1a", 0, 0, 0.6463], ["Cu", "1b", 0.5, 0.5, 0.1476], ["Cm", "1b", 0.5, 0.5, 0.7968], ["O", "2c", 0.5, 0, 0.1469], ["O", "2c", 0.5, 0, 0.3968], ["O", "2c", 0.5, 0, 0.6455], ["O", "2c", 0.5, 0, 0.8984]], "relaxed_in": "r²SCAN", "starting_structure": "a guess, made by putting other elements into another crystal's structure, with its cell estimated from like compounds, by learned potentials and a fit to DFT's volumes"}, "ground_state": {"method": "r²SCAN", "program": "our DFT code", "energy_above_hull_meV_per_atom": 0, "band_gap_eV": 0.0, "magnetic_order_without_4f_moments": "antiferromagnetic"}, "notes_on_the_results": {"notes": ["HSE06's result is from a start with the d or f orbitals filled another way.", "From the usual start a spin shrank or turned over, and the run ended within 1 meV per atom of it, with no atom moved.", "The structure was relaxed as a metal's, since r²SCAN leaves it no gap.", "The remaining notes are on the crystal's structure and ground state.", "The ground state's Fermi level lies about 2.0 eV below a gap of about 0.5 eV, with 4 holes between them for every 28 atoms."]}, "run_times": {"this_property": ["Our DFT code, HSE06 single point with band energies, 2 runs (28 atoms, 75 k-points, bands at 7 k-points, spin-polarised): 33 to 36 min each on 32 vCPUs.", "Our DFT code, PBEsol+U single point, 2 runs (28 atoms, 8 k-points, spin-polarised): 22 to 62 s each on 4 vCPUs (Intel Xeon).", "Our DFT code, PBEsol+U search for the lowest filling of the orbitals (28 atoms, 8 k-points, spin-polarised, light settings): 9.7 min on 4 vCPUs (Intel Xeon).", "Together these used 37 vCPU-hours."]}}